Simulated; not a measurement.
{"formula": "K3Na2SiP3", "space_group": "Cmce", "property": "electric field gradients and quadrupole couplings", "method": {"name": "r²SCAN+rVV10", "program": "dft", "known_error": "In our tests on 74 crystals, 83 quadrupole couplings of various elements lay typically 10% from the measured ones, and within 25% four times in five, though small ones can be far off."}, "notes": ["The gradients are for atoms at rest. Vzz is the tensor's principal value of largest size. A coupling is the size of eQVzz/h, for the isotope's tabulated quadrupole moment Q (Stone, IAEA, INDC(NDS)-0833, 2021). A site's number counts its element's sites in the structure's order.", "The remaining notes are on the crystal's structure and ground state.", "The gap in r²SCAN+rVV10 is typically 20 to 30% too narrow, by our tests."], "caution": "Some of these results are doubtful; see the notes after them.", "values": {"sites": {"K1": {"Vzz_1e21_V_per_m2": 2.79, "asymmetry": 0.67, "isotope": "39K", "quadrupole_coupling_size_MHz": 4.06, "highest_NQR_line_MHz": 2.18}, "K2": {"Vzz_1e21_V_per_m2": -1.95, "asymmetry": 0.79, "isotope": "39K", "quadrupole_coupling_size_MHz": 2.84, "highest_NQR_line_MHz": 1.56}, "Na1": {"Vzz_1e21_V_per_m2": 1.12, "asymmetry": 0.95, "Vzz_axis": "at 75° to its shortest bond (to P)", "isotope": "23Na", "quadrupole_coupling_size_MHz": 2.81, "highest_NQR_line_MHz": 1.61}, "Na2": {"Vzz_1e21_V_per_m2": 0.86, "asymmetry": 0.37, "Vzz_axis": "at 65° to its shortest bond (to P)", "isotope": "23Na", "quadrupole_coupling_size_MHz": 2.16, "highest_NQR_line_MHz": 1.1}, "Si": {"Vzz_1e21_V_per_m2": 1.42, "asymmetry": 0.93}, "P1": {"Vzz_1e21_V_per_m2": -7.5, "asymmetry": 0.73}, "P2": {"Vzz_1e21_V_per_m2": 7.39, "asymmetry": 0.32}}}, "structure": {"cell": {"a": 19.365, "b": 6.548, "c": 14.345}, "sites": [["K", "8f", 0, 0.2397, 0.1822], ["K", "16g", 0.1639, 0.2276, 0.826], ["Na", "8d", 0.0782, 0, 0], ["Na", "8d", 0.2435, 0, 0], ["Si", "8d", 0.4152, 0, 0], ["P", "8f", 0, 0.1818, 0.417], ["P", "16g", 0.1513, 0.2004, 0.5959]], "relaxed_in": "r²SCAN+rVV10", "starting_structure": "a guess, made by putting other elements into another crystal's structure, and relaxing or resizing it with learned potentials"}, "ground_state": {"method": "r²SCAN+rVV10", "program": "dft", "energy_above_hull_meV_per_atom": 0, "magnetic_order": "none"}, "notes_on_the_results": {"notes": ["Where the asymmetry is near 1, Vzz's sign and axis say little."]}, "run_times": {"this_property": ["r²SCAN+rVV10 single point with electric field gradients (36 atoms, 48 k-points): 22 s on 16 vCPUs (Intel Xeon)."]}}